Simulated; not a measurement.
{"formula": "Zn2P2S6", "space_group": "C2/m", "property": "effective masses", "method": {"name": "r²SCAN+rVV10 without spin–orbit coupling or phonons, as the bare bands' conductivity masses, averaged over each edge's carriers at 300 K", "program": "The DFT code and BoltzTraP2 26.3.1", "known_error": "In our tests against HSE06 with spin–orbit coupling, r²SCAN's mean masses were 8% off for the electrons of 12 semiconductors and 13% off for the holes of nine, which were mostly too light."}, "notes": ["The layers lie in the ab plane.", "A carrier's mass is the harmonic mean over directions.", "The distance to the next band is the least at one k-point, among the states within 0.1 eV of the edge.", "Coordinates of k are in the reciprocal axes of the conventional cell.", "The remaining notes are on the crystal's structure and ground state.", "The gap in r²SCAN+rVV10 is typically 20 to 30% too narrow, by our tests."], "values": {"electron_mass_mₑ": 0.35, "electron_masses_by_direction_mₑ": {"at 3° from a": 0.26, "along b": 0.27, "at 3° from the normal to the ab plane": 0.86}, "electron_mass_within_layers_mₑ": 0.27, "electron_density_of_states_mass_mₑ": 0.37, "effective_density_of_conduction_states_at_300_K_per_cm3": 5.8e+18, "conduction_bottom_at": "Γ", "distance_to_the_next_conduction_band_eV": 1.14, "hole_mass_mₑ": 0.75, "hole_masses_by_direction_mₑ": {"along b": 0.52, "at 3° from a": 0.53, "at 3° from the normal to the ab plane": 5.7}, "hole_mass_within_layers_mₑ": 0.53, "hole_density_of_states_mass_mₑ": 1.7, "effective_density_of_valence_states_at_300_K_per_cm3": 5.5e+19, "valence_top_at": "near k = (0.33, 1, −0.4)", "distance_to_the_next_valence_band_eV": 0.4}, "structure": {"cell": {"a": 5.945, "b": 10.297, "c": 6.757, "beta": 106.93}, "sites": [["Zn", "4g", 0, 0.1674, 0], ["P", "4i", 0.4434, 0, 0.8303], ["S", "4i", 0.2505, 0, 0.2462], ["S", "8j", 0.2474, 0.3345, 0.2474]], "relaxed_in": "r²SCAN+rVV10", "starting_structure": "a calculated one from the Materials Project"}, "ground_state": {"method": "r²SCAN+rVV10", "program": "dft", "energy_above_hull_meV_per_atom": 0, "magnetic_order": "none"}, "run_times": {"this_property": ["r²SCAN+rVV10 single point with band energies, 5 runs (10 atoms, 48 k-points): from 6 s (bands at 88 k-points) to 18 s (bands at 320 k-points) on 16 vCPUs, summing to 52 s.", "r²SCAN+rVV10 single point with band energies (10 atoms, 48 k-points, bands at 1 k-point): 7 s on 4 vCPUs (AMD EPYC).", "BoltzTraP2, band interpolation and Boltzmann transport (10 atoms, 5 bands, 577 irreducible k-points): 7 s on 4 vCPUs (AMD EPYC).", "Together these used 15 vCPU-minutes."]}}